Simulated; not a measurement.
{"formula": "Pd3Pt3Au2", "space_group": "C2/m", "property": "plasma frequency and Fermi velocity", "method": {"name": "r²SCAN", "program": "The DFT code and BoltzTraP2 26.3.1", "known_error": "In our tests on 28 metals, its plasma frequencies missed the measured ones by 13% in the median and were mostly too high, most of all in the magnets Fe and FeSn, at 1.7 and 2.6 times the measured."}, "notes": ["BoltzTraP2 interpolated the bands from 10271 irreducible k-points. The sums over the Fermi surface are at 300 K, without spin–orbit coupling. The plasma frequency is Drude's, unscreened. All electrons are taken to have one mean free path λ, which isn't calculated. Correlations that make electrons heavier are left out.", "These are the figures of the magnetic order that is given, and can change much with that order."], "caution": "Some of these results are doubtful; see the notes after them.", "values": {"plasma_frequency_eV": 4.41, "rms_fermi_velocity_1e5_m_per_s": 2.98, "resistivity_times_mean_free_path_1e-16_ohm_m2": 9.17, "lowest_plasma_frequency_eV": 4.23, "highest_plasma_frequency_eV": 4.51, "resistivity_times_mean_free_path_along_best_axis_1e-16_ohm_m2": 8.65, "resistivity_times_mean_free_path_along_worst_axis_1e-16_ohm_m2": 9.72, "spin_polarisation_of_current_percent": 4}, "structure": {"cell": {"a": 5.651, "b": 11.249, "c": 4.837, "beta": 125.35}, "sites": [["Pd", "2a", 0, 0, 0], ["Pd", "4h", 0, 0.1251, 0.5], ["Pt", "2b", 0, 0.5, 0], ["Pt", "4h", 0, 0.3814, 0.5], ["Au", "4g", 0, 0.2504, 0]], "relaxed_in": "r²SCAN", "starting_structure": "a calculated one from the Alexandria database"}, "ground_state": {"method": "r²SCAN", "program": "dft", "energy_above_hull_meV_per_atom": 57, "magnetic_order": "ferromagnetic", "kind_of_order_is_decided_in_this_method": false}, "notes_on_the_results": {"notes": ["The plasma frequency is 4.51 eV at 5° from the normal to the bc plane, 4.47 along b and 4.23 at 5° from c, with a root mean square of 4.41.", "The resistivity times λ is 8.65 × 10⁻¹⁶ Ω m² at 10° from the normal to the ab plane, 9.23 at 10° from a and 9.72 along b, with a harmonic mean of 9.17.", "The mean plasma frequency is 3.17 eV for the majority spin and 3.06 eV for the minority spin, which add in squares. In these sums the two spins have 0.61 and 0.71 states per eV and atom, with root-mean-square velocities of 3.15 and 2.82 × 10⁵ m/s. With one relaxation time, the current's spin polarisation is 4%, in favour of the majority spin.", "These figures aren't quite converged: between the two densest k-meshes that were used, the lowest, the middle and the highest plasma frequency differ by 0.10, 0.16 and 0.18 eV, and their root mean square by 3%.", "The remaining notes are on the crystal's structure and ground state.", "The magnetic order is undecided, since the lowest states are too close to rank with confidence. DFT often gives a metal weak moments that the real one lacks, so this one's may not be real.", "The moments vanish in a run with spin–orbit coupling, so the magnetic order that is given may exist only without it."]}, "run_times": {"this_property": ["r²SCAN single point with band energies, 36 runs (8 atoms, 750 k-points, spin-polarised): from 31 s (bands at 428 k-points) to 59 s (bands at 514 k-points) on 16 vCPUs, summing to 26 min.", "BoltzTraP2, band interpolation and Boltzmann transport, 3 runs (8 atoms): from 19 s (19 bands, 173 irreducible k-points) to 28 s (18 bands, 1,285 irreducible k-points) on 4 vCPUs (AMD EPYC), summing to 68 s.", "BoltzTraP2, band interpolation and Boltzmann transport, 2 runs (8 atoms, 19 bands): 52 s (3,689 irreducible k-points) and 5.3 min (10,271 irreducible k-points) on 32 vCPUs.", "Together these used 10 vCPU-hours."]}}